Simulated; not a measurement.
{"formula": "(NH4)2Mg3(SO4)3(OH)2·2H2O", "space_group": "Cmc2_1", "property": "point defect", "of": {"defect": "C on O's site", "site_is_one_of": [["O", "4a", 0, 0.0772, 0.8125], ["O", "4a", 0, 0.0707, 0.0606], ["O", "4a", 0, 0.3074, 0.4555], ["O", "4a", 0, 0.4531, 0.1753], ["O", "8b", 0.0672, 0.3026, 0.9363], ["O", "8b", 0.1136, 0.1605, 0.2592], ["O", "8b", 0.1189, 0.2325, 0.6549], ["O", "8b", 0.1605, 0.4091, 0.3931], ["O", "8b", 0.1711, 0.413, 0.1447], ["O", "8b", 0.2455, 0.209, 0.279]]}, "method": {"name": "r²SCAN+rVV10 supercell at one k-point, searched from several starting structures in PBEsol, corrected for its size, and set against HSE06's band edges", "program": "VASP 6.6.1, with our DFT code for the band edges and the permittivity, and pydefect 0.10.1 for the correction", "known_error": "Twenty-four acceptors' levels were 0.26 eV from measured ones on average, and mostly too deep; formation energies were 0.5 eV off for Schottky and Frenkel pairs, nearly all in halides, and a like calculation of neutral oxygen vacancies was 0.8 eV off."}, "notes": ["Only the nearest neighbours are listed, so longer bonds may be left out.", "The remaining notes are on the crystal's structure and ground state.", "The gap in r²SCAN+rVV10 is typically 20 to 30% too narrow, by our tests."], "caution": "Some of these results are doubtful; see the notes after them.", "values": {"stable_charges": null, "transition_levels": null, "formation_energy_with_fermi_level_at_valence_band_top_eV": null, "formation_energy_with_fermi_level_in_mid_gap_eV": null}, "structure": {"cell": {"a": 17.955, "b": 7.447, "c": 9.773}, "sites": [["N", "8b", 0.1943, 0.0357, 0.0023], ["H", "4a", 0, 0.1958, 0.5068], ["H", "4a", 0, 0.473, 0.7565], ["H", "8b", 0.084, 0.1664, 0.7125], ["H", "8b", 0.1631, 0.2575, 0.7113], ["H", "8b", 0.1571, 0.0532, 0.5458], ["H", "8b", 0.219, 0.0207, 0.4177], ["H", "8b", 0.1677, 0.1528, 0.9777], ["H", "8b", 0.2354, 0.059, 0.0731], ["Mg", "4a", 0, 0.1984, 0.26], ["Mg", "8b", 0.085, 0.4602, 0.5432], ["S", "4a", 0, 0.1879, 0.939], ["S", "8b", 0.1725, 0.2994, 0.2694], ["O", "4a", 0, 0.0772, 0.8125], ["O", "4a", 0, 0.0707, 0.0606], ["O", "4a", 0, 0.3074, 0.4555], ["O", "4a", 0, 0.4531, 0.1753], ["O", "8b", 0.0672, 0.3026, 0.9363], ["O", "8b", 0.1136, 0.1605, 0.2592], ["O", "8b", 0.1189, 0.2325, 0.6549], ["O", "8b", 0.1605, 0.4091, 0.3931], ["O", "8b", 0.1711, 0.413, 0.1447], ["O", "8b", 0.2455, 0.209, 0.279]], "relaxed_in": "r²SCAN+rVV10", "starting_structure": "a measured one from the Crystallography Open Database"}, "ground_state": {"method": "r²SCAN+rVV10", "program": "our DFT code", "energy_above_hull_meV_per_atom": 0, "magnetic_order": "none"}, "notes_on_the_results": {"notes": ["Charges from +2 to −2 were calculated, in a supercell of 152 atoms whose images lie 9.7 Å apart. There, at one mean-value k-point, away from Γ, VASP relaxed 20 defect structures with PBEsol, and then, with r²SCAN+rVV10, the best at each charge that the defect held. A relaxation stops, often at its first step in the second functional, once it is predicted to gain under 4 meV more in the first or 8 meV in the second, and that gain is counted. One that runs out of steps may have up to 50 meV left. The size correction (after Kumagai and Oba) uses a static permittivity of 5.7 to 8.6 by axis. Of the ten sites that O has, only three were calculated.", "The band edges are HSE06's, by our DFT code, 7.2 eV apart. Aligned by the mean electrostatic potential, HSE06's valence-band top lies 0.84 eV below r²SCAN+rVV10's, and its conduction-band bottom 0.48 eV above r²SCAN+rVV10's, whose gap is 5.91 eV with the supercell's settings. Unless it is said below, a deep level stays put while those edges move, so its depth changes by that edge's shift.", "The defect's levels aren't settled, since at a charge of +2, +1 and −1 a run didn't finish or didn't settle.", "The study goes on without counting those runs of the defect, so none of the numbers below is settled. That leaves no calculated state at a charge of +2 and +1, though one there may be stable. It may lie far lower, so any formation energy below may be far too high, and any charge beyond those that were calculated is a guess. As the Fermi level rises through the gap, the defect's charge goes from 0 to −1, then −2. (0/−1) lies 2.29 eV above the valence-band top and 4.94 eV below the conduction-band bottom. (−1/−2) lies 3.90 eV above the valence-band top and 3.33 eV below the conduction-band bottom.", "At a charge of −2, it has 2 H at 1.09 Å, 1 S at 1.66 Å and 1 Mg at 2.17 Å, where O had 1 S at 1.48 Å and 1 Mg at 2.06 Å, and 2 H atoms have moved 1.8 to 2.1 Å towards the defect's site. At a charge of −1, with one unpaired electron and 73% of the atoms' spin on one C, it has 1 H at 1.09 Å, 1 S at 1.67 Å and 1 Mg at 2.17 Å, where O had 1 S at 1.48 Å and 1 Mg at 2.06 Å, and one H atom has moved 1.7 Å towards the defect's site. At a charge of 0, it has 1 H at 1.09 Å, 1 S at 1.67 Å and 1 Mg at 2.21 Å, where O had 1 S at 1.48 Å and 1 Mg at 2.06 Å, and one H atom has moved 2.0 Å towards the defect's site.", "Formation energy, not settled: 4.99 eV with the Fermi level in mid-gap (6.31 eV at the valence-band top and −1.96 eV at the conduction-band bottom), with chemical potentials, counted from the elements at 0 K, of −0.29 eV for C and −2.34 eV for O, in equilibrium with elemental S, solid Mg(OH)₂ from the Materials Project, solid MgSO₄·H₂O from the Materials Project, solid MgCO₃ from the Materials Project and solid MgSO₄·7H₂O from the Materials Project. By these energies the crystal can't form from H₂, N₂ and O₂ at 1000 K and 1 bar (−0.71 eV for H, −1.03 eV for N and −1.10 eV for O), so the growth that needs the least of those gases is taken, whether or not it is the best. Where the energy is below zero, the defect would form until it had moved the Fermi level.", "At a charge of −2 the defect can capture a hole from the valence-band top, which frees 3.90 eV. Its luminescence isn't settled, since its levels aren't, so these numbers are only for information. The atoms then rearrange, by 4.4 amu^½ Å in mass-weighted distance, and give 1.63 eV to phonons, so the emission peaks at 2.27 eV. Of that relaxation, 0.48 eV is the correction for the cell's size, mostly for the ions' polarisation beyond it. The motion and its forces are only those within the cell. An atom moves by 1.5 Å or more, so that distance is too long if a like site lies nearer. By the forces that set off that motion, the phonons' mean energy is 102 meV, and so the Huang–Rhys factor is 16. That makes the band 0.96 eV wide at half its height in the cold, and 0.98 eV at 300 K. The two states' parabolas cross 0.79 eV up, which is the classical barrier to capture without light. Any error in HSE06's gap passes into these energies.", "At a charge of +2, +1, −1 and −2 at least one starting structure didn't settle, or rearranged the whole cell, and is left out. It didn't settle on every site, so a lower one may have been missed."]}, "run_times": {"this_property": ["Our DFT code, r²SCAN single point, 2 runs (76 atoms): 16 s (3×3×3 k-mesh) and 31 s (72 k-points) on 16 vCPUs (AMD EPYC).", "Our DFT code, r²SCAN single point with band energies, 4 runs (76 atoms): from 21 s (3×3×3 k-mesh, bands at 10 k-points) to 41 s (3×3×3 k-mesh, bands at 34 k-points) on 16 vCPUs, summing to 2.0 min.", "Our DFT code, HSE06 single point with band energies (76 atoms, 12 k-points, bands at 1 k-point): 2.6 min on 32 vCPUs (Intel Xeon).", "Our DFT code, r²SCAN DFPT Γ-point phonons, permittivity and Born charges with their ground state (76 atoms, 3×3×3 k-mesh, further k-points of its own for the field's response): 18 min on 16 vCPUs (Intel Xeon).", "pydefect, finite-size charge corrections, 15 runs: 2 to 4 s each on 4 vCPUs, summing to 40 s.", "Its runs, timed or not, include those on the perfect crystal, and any on an element, but not those behind its hull of competing phases."]}}